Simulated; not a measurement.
{"formula": "RuSn2", "space_group": "I4/mcm", "property": "core-level shift in X-ray photoemission", "of": {"line": "Sn 3d", "reference": "white tin, in space group 141"}, "method": {"name": "r²SCAN without spin–orbit coupling, with a core electron lifted to the Fermi level on one atom in a supercell of 24 atoms, and the valence electrons relaxed (ΔSCF). Our own script subtracts the reference crystal's result", "program": "VASP 6.6.1", "known_error": "In our tests on 43 lines of metals it missed the measured shifts by 0.3 eV on average, and Pd's and Pt's in intermetallics were about 0.6 too high."}, "notes": ["A positive shift is a higher binding energy than the reference's. The initial-state part is from the level's depth in the ground state, and the screening part is positive where the hole is screened less well than in the reference. Satellites, vibrations and surfaces are left out.", "The level's depth is from the crystal's own cell, and the screening part from two runs of the supercell with the same settings, with the hole and without. There the hole's atom is a species of its own, and the others may have softer PAW files.", "The reference was calculated at its measured structure."], "structure": {"cell": {"a": 6.381, "c": 5.767}, "sites": [["Ru", "4a", 0, 0, 0.25], ["Sn", "8h", 0.1634, 0.6634, 0]], "relaxed_in": "r²SCAN", "starting_structure": "a calculated one from the Materials Project"}, "values": {"binding_energy_from_the_fermi_level_eV": 484.86, "binding_energy_shift_eV": -0.04, "initial_state_part_eV": -0.22, "screening_part_eV": 0.18, "counted_from": "the Fermi level", "reference_counted_from": "the Fermi level"}, "ground_state": {"method": "r²SCAN", "program": "our DFT code", "energy_above_hull_meV_per_atom": 68, "magnetic_order": "none"}, "run_times": {"this_property": ["VASP, r²SCAN ground state with its core levels, 2 runs: 51 s (2 atoms, 4,320 k-points) and 66 s (6 atoms, 9×9×9 k-mesh) on 16 vCPUs.", "VASP, r²SCAN ΔSCF core-level binding energy from a ground state and a core-hole run, 2 runs: 2.8 min (32 atoms, 3×3×3 k-mesh) and 4.0 min (24 atoms, 75 k-points) on 16 vCPUs.", "Together these used 2.3 vCPU-hours.", "Its runs, timed or not, include those on its reference."]}}